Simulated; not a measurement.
{"formula": "Zr5Si3", "space_group": "I4/mcm", "property": "electric field gradients and quadrupole couplings", "method": {"name": "r²SCAN", "program": "dft", "known_error": "In our tests on 74 crystals, 83 quadrupole couplings of various elements lay typically 10% from the measured ones, and within 25% four times in five, though small ones can be far off."}, "notes": ["The gradients are for atoms at rest. Vzz is the tensor's principal value of largest size. A coupling is the size of eQVzz/h, for the isotope's tabulated quadrupole moment Q (Stone, IAEA, INDC(NDS)-0833, 2021). A site's number counts its element's sites in the structure's order."], "caution": "Some of these results are doubtful; see the notes after them.", "structure": {"cell": {"a": 10.666, "c": 5.342}, "sites": [["Zr", "4b", 0, 0.5, 0.25], ["Zr", "16k", 0.0809, 0.2139, 0], ["Si", "4a", 0, 0, 0.25], ["Si", "8h", 0.1601, 0.6601, 0]], "relaxed_in": "r²SCAN", "starting_structure": "a calculated one from the Alexandria database"}, "values": {"sites": {"Zr1": {"Vzz_1e21_V_per_m2": 16.1, "asymmetry": 0.0, "Vzz_axis": "along c (towards a neighbouring Zr)", "isotope": "91Zr", "quadrupole_coupling_size_MHz": 68.3, "highest_NQR_line_MHz": 20.5}, "Zr2": {"Vzz_1e21_V_per_m2": -2.36, "asymmetry": 0.16, "Vzz_axis": "at right angles to c", "isotope": "91Zr", "quadrupole_coupling_size_MHz": 10.1, "highest_NQR_line_MHz": 3.0}, "Si1": {"Vzz_1e21_V_per_m2": 4.48, "asymmetry": 0.0}, "Si2": {"Vzz_1e21_V_per_m2": -2.8, "asymmetry": 0.77}}}, "ground_state": {"method": "r²SCAN", "program": "dft", "energy_above_hull_meV_per_atom": 68, "magnetic_order": "none"}, "notes_on_the_results": {"notes": ["At Si1 and Si2, a coarser mesh of k-points may change the gradient by up to a quarter, or by 0.04 × 10²¹ V/m² where it is small.", "The remaining notes are on the crystal's structure and ground state.", "Another structure of this formula, a measured one (COD 1540890) in space group P6_3/mcm, lies 46 meV per atom below the crystal."]}, "run_times": {"this_property": ["r²SCAN single point with electric field gradients (16 atoms, 648 k-points): 12 s on 16 vCPUs (AMD EPYC).", "r²SCAN single point with electric field gradients (16 atoms, 320 k-points): 20 s on 4 vCPUs (AMD EPYC).", "Together these used 4.5 vCPU-minutes."]}}